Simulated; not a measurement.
{"material": "amorphous Zn₆₆Zr₂₆Sn₈ oxide", "family": "amorphous oxide semiconductors", "design": {"base": "Zn", "second": "Sn", "second_percent": 8, "third": "Zr", "third_percent": 26, "fourth": null, "fourth_percent": 0}, "nominal_atomic_percent": {"O": 57.26, "Sn": 3.42, "Zn": 28.21, "Zr": 11.11}, "method": "The learned potential PET-MAD-S 1.6 cooled 6 melts of about 99 atoms (starting temperature 3300 to 4000 K) at 73 to 220 K/ps, with its pressure corrected to DFT's, to 45% of their starting temperature, and then to 300 K in a few ps. r²SCAN+rVV10 then relaxed each glass's atoms and volume at 0 K. Springs kept the hot anions from pairing. So fast a quench leaves more disorder than a real glass has, and the composition may really crystallise or unmix. VASP then calculated the cells in r²SCAN+rVV10 at one k-point, without spin. A cell counts as relaxed if no force is over 0.15 eV/Å. A learned potential proposes how the ions follow a strain or a field, and directions in which it slides are pinned. That can leave one cell's modulus a fifth too high. The moduli are Voigt's averages, an upper bound. Neighbours are counted within 1.32 times the cation's usual distance to its three nearest anions, and their means are over the cations. The mean bond length averages each kind of bond's median. The formation energy is from the elements' crystals and molecules, whose runs had their own cutoff and k-meshes, with no correction. The electrons' responses are plain r²SCAN's. ε∞ is from our DFT code, by perturbation theory on a 3×3×3 mesh, with the cells as VASP had relaxed them. The ions' part of κ is VASP's, with Born charges from a finite field at one k-point. The spectrum is VASP's, of independent electrons on a 3×3×3 mesh, with the empty bands raised by HSE06's shift. Tauc's line is fitted where α is 30,000 to 200,000 per cm, and no gap is given where it ends well below the cells' lowest transitions. The index is at 633 nm, from our DFT code's ε∞, with that spectrum's dispersion.", "check_against_measurements": {"summary": "Against measurements on dense films and bulk glasses of oxides and oxynitrides, this method's mean error, and its root-mean-square error in a change, were: density 1% low and 5% (45 cases); Young's modulus 18% low and 21% (29 cases); index 1% high and 3% (34 cases); dielectric constant κ 3% low and 37% (76 cases); Tauc gap 13% low and 23% (31 cases, and 1 with no value). Over amorphous materials of all sorts, they were 1% high and 2% for 50 bond lengths, and 1% high and 13% for 53 coordination numbers. No formation energy or thermal conductivity was compared. Those cases had ε∞ from VASP's finite field at one k-point, so the index and κ with our DFT code's ε∞ haven't been compared with measurements.", "properties": {"density": {"bar": "met", "least_change_taken_as_resolved": "12%"}, "Young's modulus": {"bar": "missed, with an error in a change of 21% (23% among films), against a bar of 11% and 64% for predicting no change", "least_change_taken_as_resolved": "26%"}, "refractive index": {"bar": "missed, with an error in a change of 4.1% among films, against a bar of 3.5% and 19% for predicting no change", "least_change_taken_as_resolved": "7%"}, "dielectric constant κ": {"bar": "missed, with an error in a change of 37% (45% among films), against a bar of 15% and 90% for predicting no change", "least_change_taken_as_resolved": "57%"}, "mean bond length": {"bar": "missed, with an error in a change of 2.7% among films, against a bar of 2% and 22% for predicting no change", "least_change_taken_as_resolved": "4%"}, "mean coordination number": {"bar": "missed, with an error in a change of 13% (15% among films), against a bar of 10% and 69% for predicting no change", "least_change_taken_as_resolved": "17%"}}}, "density_g_per_cm3": {"mean": 5.539, "standard_error": 0.056, "cells": 6}, "youngs_modulus_gpa": {"mean": 103.782, "standard_error": 3.418, "cells": 6}, "refractive_index": {"mean": 2.089, "standard_error": 0.014, "cells": 4}, "static_dielectric_constant": {"mean": 15.251, "standard_error": 0.844, "cells": 4}, "mean_coordination": {"mean": 4.846, "standard_error": 0.037, "cells": 6}, "mean_bond_length_angstrom": {"mean": 2.037, "standard_error": 0.003, "cells": 6}, "formation_energy_ev_per_atom": {"mean": -2.249, "standard_error": 0.003, "cells": 6}, "reuss_lower_bound_on_youngs_modulus_gpa": 96.604, "neighbours": {"O": {"Sn": {"number": 0.324, "median_distance_angstrom": 2.05}, "Zn": {"number": 2.094, "median_distance_angstrom": 1.988}, "Zr": {"number": 1.203, "median_distance_angstrom": 2.12}}, "Sn": {"O": {"number": 5.5, "median_distance_angstrom": 2.05}}, "Zn": {"O": {"number": 4.238, "median_distance_angstrom": 1.988}}, "Zr": {"O": {"number": 6.197, "median_distance_angstrom": 2.12}}}, "notes_on_the_results": {"remarks": ["1 of the 6 melts showed Bragg peaks at first, and ended amorphous only when cooled again, faster.", "HSE06's highest filled and lowest empty levels at Γ, which may be a defect's, lie 3.56, 3.47, 3.51, 3.29 eV apart in the cells. It puts the six levels on each side of the gap 1.23 eV further apart, on average, than r²SCAN does.", "No Tauc gap is given, since the fitted line ends below the cells' lowest transitions.", "The cells' own indices are 2.069, 2.123, 2.062, 2.103, and those cells' mean density is 5.572 g/cm³."]}, "run_times": ["r²SCAN response to a field in our DFT code, 4 runs (98 to 101 atoms): 26 to 32 s each on one H100."]}